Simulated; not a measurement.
{"formula": "CaAlSiH", "space_group": "P3m1", "property": "large polarons", "method": {"name": "r²SCAN, by Fröhlich's model and Feynman's solution of it, from the band masses, the Born charges and the vibrations at Γ", "program": "dft", "known_error": "In our tests on six simple semiconductors and halides, the electrons' coupling lay within 20% of the value that follows from measurements in five (listed by Devreese, arXiv:cond-mat/0004497) and was half of it in CuCl (whose measured phonon we took from memory), and holes, edges of d or f bands and compounds of Pb, Bi or Po weren't tested."}, "notes": ["Masses are in electron masses, at the polar phonons' energy from each band edge, and α is the Fröhlich coupling. The model leaves out short-range forces, which can trap a carrier whatever its α."], "caution": "Some of these results are doubtful; see the notes after them.", "values": {"electron_frohlich_coupling": 0.435, "electron_polaron_binding_meV": 21, "electron_polaron_mass_m_e": 0.36, "hole_frohlich_coupling": 0.393, "hole_polaron_binding_meV": 19, "hole_polaron_mass_m_e": 0.44, "mean_longitudinal_polar_phonon_meV": 49}, "structure": {"cell": {"a": 4.126, "c": 4.732}, "sites": [["Ca", "1a", 0, 0, 0], ["Al", "1b", "1/3", "2/3", 0.4578], ["Si", "1c", "2/3", "1/3", 0.5671], ["H", "1b", "1/3", "2/3", 0.0916]], "relaxed_in": "r²SCAN", "starting_structure": "a calculated one from the Materials Project"}, "ground_state": {"method": "r²SCAN", "program": "dft", "energy_above_hull_meV_per_atom": 5, "magnetic_order": "none"}, "notes_on_the_results": {"notes": ["ε∞ is 12.11 and ε₀ is 20.8, and 1/ε∞ − 1/ε₀, as a mean over directions, is 0.0347. The longitudinal polar modes that screen most lie between 24 and 103 meV. One mean stands for them only roughly.", "Electrons, at M: the conductivity mass is 0.33, and α uses ⟨√m⟩² = 0.47. Summed over the polar modes, α is 0.44, and with a mean phonon of 48 meV the length √(ħ/2mω) is 13.0 Å. The polaron is bound by 21.1 meV, and its mass is 0.36. With the band's anisotropy, the coupling is taken to add to the polaron's mass as α = 0.56 would in a round band. By direction and band, the masses run from about 0.18 to 4.5 or more, so one mass stands for them only roughly.", "Holes, at A: the conductivity mass is 0.41, and α uses ⟨√m⟩² = 0.41. Summed over the polar modes, α is 0.39, and with a mean phonon of 49 meV the length √(ħ/2mω) is 13.7 Å. The polaron is bound by 19.4 meV, and its mass is 0.44.", "With so narrow a calculated gap, ε∞ and a light band's mass can be far off, and the polarons' values with them.", "The remaining notes are on the crystal's structure and ground state.", "At its size, the gap in r²SCAN is typically 20 to 40% too narrow, by our tests, and can be under half the real one."]}, "run_times": {"this_property": ["r²SCAN DFPT Γ-point phonons, permittivity and Born charges with their ground state (4 atoms, 448 k-points, 1,584-point k-mesh for the density and further k-points of its own for the field's response): 21 s on 16 vCPUs (AMD EPYC).", "r²SCAN single point with band energies, 2 runs (4 atoms, 448 k-points): 6 s (bands at 98 k-points) and 6 s (bands at 56 k-points) on 4 vCPUs (AMD EPYC).", "Together these used 6.4 vCPU-minutes."]}}